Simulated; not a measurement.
{"formula": "AgCuSbTe3", "space_group": "P2_1/m", "property": "Mössbauer parameters", "of": {"nucleus": "121Sb"}, "method": {"name": "r²SCAN+rVV10", "program": "dft", "known_error": "In our tests its isomer shifts missed 16 measured ones by 0.5 mm/s on average, and its quadrupole couplings missed 83 measured ones of various elements, three of them Sb's, by 10% in the median."}, "notes": ["The parameters are for atoms at rest. Velocities are for the γ ray of 37.13 keV. The coupling is eQVzz, for the ground level's tabulated quadrupole moment Q of −543 mb (Stone, IAEA, INDC(NDS)-0833, 2021).", "The isomer shift is against InSb, from the density at the nucleus by a straight line that is fitted to the measured shifts of 16 sites. In our tests that line put InSb itself at +0.47 mm/s, and not at zero. How well it ranks similar crystals hasn't been tested.", "Spin–orbit coupling is left out, which can move the gradients at and beside Sb and Te. In our tests it moved some heavy elements' by next to nothing, and Bi's in Bi₂Se₃ by over half."], "values": {"sites": {"Sb": {"isomer_shift_mm_per_s": -4.53, "quadrupole_coupling_mm_per_s": 4.14, "Vzz_1e21_V_per_m2": -9.44, "asymmetry": 0.13, "Vzz_axis": "towards a neighbouring Cu"}}}, "structure": {"cell": {"a": 8.36, "b": 4.294, "c": 8.974, "beta": 96.44}, "sites": [["Ag", "2e", 0.1463, 0.25, 0.1573], ["Cu", "2e", 0.575, 0.25, 0.4915], ["Sb", "2e", 0.6479, 0.25, 0.1836], ["Te", "2e", 0.0985, 0.25, 0.841], ["Te", "2e", 0.2555, 0.25, 0.4686], ["Te", "2e", 0.6155, 0.25, 0.8583]], "relaxed_in": "r²SCAN+rVV10", "starting_structure": "a calculated one from the Alexandria database"}, "ground_state": {"method": "r²SCAN+rVV10", "program": "dft", "energy_above_hull_meV_per_atom": 48, "magnetic_order": "none"}, "notes_on_the_results": {"notes": ["By Löwdin's projections, Sb's valence shell holds 1.88 s and 2.89 p electrons, of which the p orbital along the axis of Vzz holds 1.04 electrons, and the two across it 0.93 each on average. These counts move charge from anions to cations, so they compare only between sites with like neighbours, and to about 0.03 electron. In our tests an imbalance of under 0.2 electron followed the gradient poorly. In a few test crystals an s electron was worth about −19 mm/s of shift, and a p electron +1."]}, "run_times": {"this_property": ["r²SCAN+rVV10 single point with electric field gradients, 2 runs (12 atoms): 31 s (560 k-points) and 36 s (300 k-points) on 16 vCPUs.", "r²SCAN+rVV10 single point (12 atoms, 300 k-points): 17 s on 16 vCPUs (AMD EPYC).", "Together these used 22 vCPU-minutes."]}}